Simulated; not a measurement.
{"series": "Co adatoms on Ir(111), with a pseudomorphic cap beneath them", "what_changes": "the cap", "about": "These values are gathered from the members' own records, and the series may have further members that aren't given here. A pair of members is compared in the methods that have both. The methods disagree on it if two put it in opposite orders, each by more than any stated margin, and it's otherwise too close to tell if one is within that margin. Signs are counted likewise. A percentage is null where the mean size is within the margin. Agreement between methods doesn't show that they're right.", "quantities": [{"quantity": "barrier for hopping, in the easiest direction, in eV", "methods_and_checks": [{"for": ["none"], "about": "Plane-wave PAW in the DFT code. Sites and paths were searched on a learned potential that was corrected to each member's first method, and were converged in every semilocal one, while any hybrid's values are single points. A barrier for hopping is the highest saddle on the lowest route that was found from the adatom's lowest site to a copy of it, less that site's energy. On flat faces, mostly of metals, r²SCAN+rVV10's barriers have a median error of 26% against 87 measurements, which misses our mark of 20%."}, {"for": ["1 Cu layer", "2 Cu layers", "1 Ru layer", "2 Ru layers", "1 Rh layer", "2 Rh layers", "1 Pt layer", "2 Pt layers"], "about": "Plane-wave PAW in the DFT code. Sites and paths were searched on a learned potential that was corrected to each member's first method, and were converged in every semilocal one, while any hybrid's values are single points. A barrier for hopping is the highest saddle on the lowest route that was found from the adatom's lowest site to a copy of it, less that site's energy. On flat faces, mostly of metals, r²SCAN+rVV10's barriers have a median error of 26% against 87 measurements, which misses our mark of 20%. No strained, capped, alloyed or partly covered metal was among them."}], "members": [{"member": "none", "r²SCAN+rVV10": 0.214, "PBEsol": 0.291, "RPBE": 0.217}, {"member": "1 Cu layer", "note": "Its own record lists a doubt.", "r²SCAN+rVV10": 0.084, "PBEsol": 0.288, "RPBE": 0.086}, {"member": "2 Cu layers", "r²SCAN+rVV10": 0.058, "PBEsol": 0.148, "RPBE": 0.037}, {"member": "1 Ru layer", "note": "Its own record lists a doubt.", "r²SCAN+rVV10": 0.257, "PBEsol": 0.34, "RPBE": 0.265}, {"member": "2 Ru layers", "r²SCAN+rVV10": 0.253, "PBEsol": 0.364, "RPBE": 0.283}, {"member": "1 Rh layer", "r²SCAN+rVV10": 0.152, "PBEsol": 0.232, "RPBE": 0.181}, {"member": "2 Rh layers", "note": "Its own record lists a doubt.", "PBEsol": 0.288, "r²SCAN+rVV10": 0.181, "RPBE": 0.223}, {"member": "1 Pt layer", "r²SCAN+rVV10": 0.127, "PBEsol": 0.141, "RPBE": 0.116}, {"member": "2 Pt layers", "r²SCAN+rVV10": 0.159, "PBEsol": 0.189, "RPBE": 0.163}], "agreement": {"margin": 0.02, "all methods": {"on_each_member's_sign": {"agree": 9, "disagree": 0}, "on_each_pair's_order": {"agree": 27, "disagree": 3, "too_close_to_tell": 6}}, "PBEsol against r²SCAN+rVV10": {"on_each_member's_sign": {"agree": 9, "disagree": 0}, "on_each_pair's_order": {"agree": 27, "disagree": 3, "too_close_to_tell": 6}, "mean_difference": 0.0884, "mean_absolute_difference_as_percent_of_the_mean_size": 53.6, "mean_absolute_difference_in_changes_between_members_as_percent_of_their_mean_size": 71.2}, "RPBE against r²SCAN+rVV10": {"on_each_member's_sign": {"agree": 9, "disagree": 0}, "on_each_pair's_order": {"agree": 33, "disagree": 0, "too_close_to_tell": 3}, "mean_difference": 0.00956, "mean_absolute_difference_as_percent_of_the_mean_size": 10.1, "mean_absolute_difference_in_changes_between_members_as_percent_of_their_mean_size": 28.8}}}, {"quantity": "adsorption energy, in eV", "methods_and_checks": ["Plane-wave PAW in the DFT code. Sites and paths were searched on a learned potential that was corrected to each member's first method, and were converged in every semilocal one, while any hybrid's values are single points. An adsorption energy is from the clean slab and the free atom, and is negative where the atom binds. Against 26 measured adsorption energies of metal atoms, nearly all on metals, r²SCAN+rVV10's median error is 26% (0.53 eV; always guessing the measured median gives 15%), and it binds too strongly in 21. That misses our mark of 10%."], "members": [{"member": "none", "r²SCAN+rVV10": -4.08, "PBEsol": -4.646, "RPBE": -3.428}, {"member": "1 Cu layer", "note": "Its own record lists a doubt.", "r²SCAN+rVV10": -3.439, "PBEsol": -3.718, "RPBE": -2.635}, {"member": "2 Cu layers", "r²SCAN+rVV10": -3.186, "PBEsol": -3.508, "RPBE": -2.398}, {"member": "1 Ru layer", "note": "Its own record lists a doubt.", "r²SCAN+rVV10": -4.336, "PBEsol": -5.09, "RPBE": -3.82}, {"member": "2 Ru layers", "r²SCAN+rVV10": -4.016, "PBEsol": -4.853, "RPBE": -3.561}, {"member": "1 Rh layer", "r²SCAN+rVV10": -3.849, "PBEsol": -4.365, "RPBE": -3.183}, {"member": "2 Rh layers", "note": "Its own record lists a doubt.", "PBEsol": -4.647, "r²SCAN+rVV10": -3.973, "RPBE": -3.392}, {"member": "1 Pt layer", "r²SCAN+rVV10": -3.687, "PBEsol": -3.978, "RPBE": -2.896}, {"member": "2 Pt layers", "r²SCAN+rVV10": -3.992, "PBEsol": -4.219, "RPBE": -3.19}], "agreement": {"margin": 0.02, "all methods": {"on_each_member's_sign": {"agree": 9, "disagree": 0}, "on_each_pair's_order": {"agree": 32, "disagree": 2, "too_close_to_tell": 2}}, "PBEsol against r²SCAN+rVV10": {"on_each_member's_sign": {"agree": 9, "disagree": 0}, "on_each_pair's_order": {"agree": 32, "disagree": 2, "too_close_to_tell": 2}, "mean_difference": -0.496, "mean_absolute_difference_as_percent_of_the_mean_size": 12.9, "mean_absolute_difference_in_changes_between_members_as_percent_of_their_mean_size": 66.6}, "RPBE against r²SCAN+rVV10": {"on_each_member's_sign": {"agree": 9, "disagree": 0}, "on_each_pair's_order": {"agree": 33, "disagree": 1, "too_close_to_tell": 2}, "mean_difference": 0.673, "mean_absolute_difference_as_percent_of_the_mean_size": 17.5, "mean_absolute_difference_in_changes_between_members_as_percent_of_their_mean_size": 38.4}}}, {"quantity": "barrier for exchange with a surface atom, in eV", "methods_and_checks": ["Plane-wave PAW in the DFT code. Sites and paths were searched on a learned potential that was corrected to each member's first method, and were converged in every semilocal one, while any hybrid's values are single points. In an exchange the adatom takes a surface atom's place, and that atom becomes the adatom. On flat faces, mostly of metals, r²SCAN+rVV10's barriers have a median error of 26% against 87 measurements, which misses our mark of 20%. No strained, capped, alloyed or partly covered metal was among them."], "members": [{"member": "1 Cu layer", "note": "Its own record lists a doubt.", "r²SCAN+rVV10": 0.484, "PBEsol": 0.142, "RPBE": 0.562}, {"member": "2 Cu layers", "r²SCAN+rVV10": 0.319, "PBEsol": 0.119, "RPBE": 0.499}], "agreement": {"margin": 0.02, "all methods": {"on_each_member's_sign": {"agree": 2, "disagree": 0}, "on_each_pair's_order": {"agree": 1, "disagree": 0}}, "PBEsol against r²SCAN+rVV10": {"on_each_member's_sign": {"agree": 2, "disagree": 0}, "on_each_pair's_order": {"agree": 1, "disagree": 0}, "mean_difference": -0.271, "mean_absolute_difference_as_percent_of_the_mean_size": 67.5, "mean_absolute_difference_in_changes_between_members_as_percent_of_their_mean_size": 86.1}, "RPBE against r²SCAN+rVV10": {"on_each_member's_sign": {"agree": 2, "disagree": 0}, "on_each_pair's_order": {"agree": 1, "disagree": 0}, "mean_difference": 0.129, "mean_absolute_difference_as_percent_of_the_mean_size": 32.1, "mean_absolute_difference_in_changes_between_members_as_percent_of_their_mean_size": 61.8}}}]}